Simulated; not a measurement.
{"formula": "Ca3Ag2Ge4", "space_group": "C2/m", "property": "orbital make-up of the electronic states", "method": {"name": "r²SCAN, with Löwdin's projections of the states", "program": "our DFT code", "known_error": "In our tests on 61 crystals, our DFT code and VASP agreed within 0.05 eV on a centre and 1 point on a share nine times in ten, but another choice of orbitals often changes a share by 10 to 60% of itself, and typically moves a centre by 0.1 eV, or by 0.3 for an early metal's d and 0.7 for a metal's p."}, "notes": ["Our DFT code projects the states on free atoms' orbitals, made orthogonal by Löwdin's method, and our own script averages over energy, so counts and shares are approximate.", "A shell's centre is the mean energy of the middle 80% of its filled states, over all its element's atoms, and its marks are the means around their 10% and 90% points. Its count includes its share of the bonds, so a formally empty shell has one too.", "Energies are from the Fermi level, and states are counted down to −12 eV, or −17 for Ge 4s and Ge 4p. A shell may have gaps between its marks, so its centre is a mean and needn't be a level. Weight in a distant band can pull a mark far out, and the centre too.", "Densities of states are of both spins, and are converged to about 5%, except beside narrow peaks and in dips. Those at the Fermi level are averaged over about 0.1 eV, so beside a steep edge they take in its tail.", "The rest of the states lies in shells that aren't named, such as most elements' outer s, or in no orbital, as between the atoms. Most metals' empty p shells aren't projected on, so their neighbours' counts and shares take in part of that weight.", "The empty d shell of Ca is projected on for the shares, and not for the counts.", "The d shell of Ca is wide enough to take in part of the neighbours' states, so its weight at the Fermi level can be too high."], "values": {"filled_shells": {"Ag 4d": {"electrons_per_atom": 9.8, "centre_eV": -5.2, "lower_mark_eV": -5.8, "upper_mark_eV": -4.2}, "Ge 4s": {"electrons_per_atom": 1.6, "centre_eV": -8.51, "lower_mark_eV": -10.5, "upper_mark_eV": -3.3}, "Ge 4p": {"electrons_per_atom": 3.5, "centre_eV": -2.52, "lower_mark_eV": -6.2, "upper_mark_eV": -0.5}}, "states_at_the_fermi_level_per_eV_per_atom": 0.38, "mean_states_per_eV_per_atom_in_ranges_from_the_fermi_level": {"−1.5 to 0 eV": 0.45, "−0.3 to 0 eV": 0.41, "0 to 0.3 eV": 0.36, "0 to 1.5 eV": 0.28}, "shares_at_the_fermi_level_percent": {"Ge 4p": 56, "Ca 3d": 29, "Ag 4d": 5, "Ge 4s": 3, "the rest": 7}, "states_at_the_fermi_level_per_eV_per_atom_of_its_element": {"Ca 3d": 0.33, "Ag 4d": 0.083, "Ge 4s": 0.028, "Ge 4p": 0.48}}, "structure": {"cell": {"a": 11.012, "b": 4.367, "c": 8.619, "beta": 105.88}, "sites": [["Ca", "2a", 0, 0, 0], ["Ca", "4i", 0.3726, 0, 0.306], ["Ag", "4i", 0.321, 0, 0.6525], ["Ge", "4i", 0.0793, 0, 0.4194], ["Ge", "4i", 0.288, 0, 0.943]], "relaxed_in": "r²SCAN", "starting_structure": "a calculated one from the Alexandria database"}, "ground_state": {"method": "r²SCAN", "program": "our DFT code", "energy_above_hull_meV_per_atom": 42, "magnetic_order": "none"}, "notes_on_the_results": {"notes": ["Within 1.5 eV of the Fermi level the density of states, per eV and atom and averaged over about 0.1 eV, is highest (0.58) at the lower end of that range. Within 1.5 eV of the Fermi level it is lowest (0.22) at +0.55 eV."]}, "run_times": {"this_property": ["Our DFT code, r²SCAN single point with density of states, 2 runs (9 atoms, 405 k-points, 2,048-point k-mesh for the density of states): 40 to 45 s each on 16 vCPUs (AMD EPYC).", "Of these, the runs added for the analysis of the shells (methods run: r²SCAN) used 11 vCPU-minutes.", "Of these, the runs added for the analysis of the Fermi level (methods run: r²SCAN) used 12 vCPU-minutes.", "A calculation may also rest on runs that weren't added for it."]}}